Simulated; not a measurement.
{"material": "amorphous SiO₂/largely crystalline HfO₂ with an oxide layer of 75% Ge and 25% Pm", "family": "dipole layers between amorphous silica and largely crystalline hafnia", "design": {"dopant": "Ge", "codopant": "Pm", "share": 25}, "added_cations_1e14_per_cm2": {"Ge": 5.44, "Pm": 1.81}, "method": "Learned potentials made this structure. NEP89 quenched the two films, and PET-MAD relaxed them, and then, with every mass set to 25 u, melted the middle of the stack at 5000 K, held it at 3200 K for 4.5 ps, cooled it to 1400 K in 9 ps and then to 100 K, and relaxed it. r²SCAN in our DFT code at 500 eV (PAW, Γ point, dipole correction) then relaxed it for up to 12 steps, towards 0.12 eV/Å. Atoms tagged 0 stayed where the potentials put them, and those tagged 2 moved as one body. The undoped stacks' and crystalline oxides' values were calculated beforehand in our DFT code, with the same PAW files. A threshold shift is the vacuum step of a blank, which is the same stack with a layer of HfO₂, less this stack's. The learned potential is poor for open 4f shells, so it melted La in place of Pm, and only the DFT relaxation tells the two apart. There Pm is trivalent, with its 4f electrons held in the core, so their levels are left out of the gap.", "check_against_measurements": "This method missed its check: for six elements, differences between mean shifts were 0.32 V off, where 0.25 was allowed and predicting no change gives 0.44. That supports a large change's direction, and not its size. The other quantities are unchecked. No measured shift was compared for Ge. No measured shift was compared for Pm.", "limits": "There is no silicon channel, gate metal or fixed charge, and the layer was put at the interface by hand. The potentials have no explicit long-range electrostatics. PET-MAD's energies favour large dipoles more than r²SCAN's do, so it probably exaggerates differences between layers. The slab's free faces can set its gap. The melt's height is fixed by an assumed volume for each oxide, which the added thickness mostly repeats.", "note": "This is one small glass. Its step scatters from glass to glass by 0.6 to 1.2 V, depending on the layer, so only the mean of many is a prediction. A state's shares are as our DFT code divides it among the atoms, and another division would give other shares.", "caution": "Some of these results are doubtful; see the notes after them.", "zero_of_the_shifts": "The blank only adds HfO₂ to HfO₂, which should shift nothing, yet its vacuum step lies 0.26 ± 0.05 V from that of the stack with no layer, for an unknown cause. So the zero of these shifts is unsure by about that much, and those from the blank were mostly more negative than the measured ones. This layer's mean shift is negative from the blank and positive from the stack with no layer, so the calculation doesn't show which way it moves a threshold.", "threshold_shift_of_all_cells_V": {"mean": -0.128, "standard_error": 0.075, "cells": 126, "mean_from_the_stack_with_no_layer": 0.147}, "r2SCAN": {"vacuum_step_hafnia_less_silica_eV": -1.7, "slab_gap_eV": 4.285, "highest_filled_state_shares": {"O": 0.94, "Si": 0.0, "Hf": 0.05, "Ge": 0.0, "Pm": 0.01}, "lowest_empty_state_shares": {"O": 0.5, "Si": 0.0, "Hf": 0.4, "Ge": 0.05, "Pm": 0.04}, "threshold_shift_V": 0.04, "largest_force_left_eV_per_angstrom": 0.116, "dopants": {"Ge": {"effective_coordination_number": 3.96, "oxygen_bond_angstrom": 1.739, "share_of_its_oxygens_on_Si": 0.36, "share_of_its_oxygens_on_Hf": 0.55}, "Pm": {"effective_coordination_number": 5.12, "oxygen_bond_angstrom": 2.335, "share_of_its_oxygens_on_Si": 0.27, "share_of_its_oxygens_on_Hf": 0.91}}, "Si_O_Si_bridges": 41, "oxygens_on_one_Si": 14, "O_O_bonds": 0}, "structure_from_the_learned_potentials": {"cell_angstrom": [10.5, 10.5, 29.0], "elements": "O O O O O O Si O O O O Si O Si O O O O O O Si Si O O O Si O O Si Si O O Si O O O Si Si O O O Si O Si O Si O O O O O Si Si Si O O Si Si O Si O Si O Si O O O Si O O O Si O Hf Hf O O Hf O Hf Hf O O Hf O O Hf O O O O O Hf Hf Hf O O O O O O Hf O Hf O O O Hf O Hf O Hf Hf Hf O O Hf O O O O O O Hf O O O O O O O O Hf O O O Hf Hf O O Hf Hf O O O O Ge Pm O Ge O O O O O Ge O Ge Ge O O Pm Ge O O O O", "tags": "01110010100100101010101110010100001011001011010001100111001001001101110112221122112222222111111122212222122211122111112121111222112112212122211111111111111111111111111", "positions_angstrom": [[5.513, 0.102, 5.408], [9.656, 0.762, 9.773], [9.79, 8.037, 13.522], [6.577, 7.062, 9.941], [1.048, 9.253, 6.171], [4.401, 6.578, 8.296], [4.341, 3.537, 9.505], [0.268, 1.223, 5.367], [3.895, 9.141, 13.15], [9.171, 1.807, 7.353], [7.974, 6.078, 5.238], [3.792, 3.391, 14.028], [6.774, 4.021, 6.217], [9.333, 6.546, 7.98], [6.976, 2.393, 11.238], [2.059, 8.61, 8.485], [1.932, 7.814, 13.907], [5.366, 3.629, 8.298], [9.268, 6.841, 9.559], [2.837, 3.448, 8.858], [5.25, 7.609, 9.203], [8.251, 4.642, 6.017], [4.658, 4.827, 10.459], [8.187, 8.509, 11.444], [3.671, 2.955, 17.262], [6.03, 10.327, 8.422], [4.247, 4.987, 6.254], [6.245, 0.23, 9.966], [10.263, 1.562, 8.505], [2.469, 8.047, 9.973], [8.074, 7.434, 7.425], [4.642, 2.486, 5.999], [9.298, 1.867, 5.733], [9.106, 3.44, 5.295], [9.856, 10.381, 12.189], [2.879, 0.58, 5.907], [5.725, 1.353, 11.059], [1.775, 5.633, 11.435], [4.71, 0.629, 7.881], [7.489, 8.835, 5.312], [4.524, 2.202, 10.374], [4.408, 0.924, 6.291], [1.855, 6.539, 10.09], [2.296, 9.005, 12.867], [7.22, 0.104, 7.368], [4.594, 5.267, 12.001], [5.75, 8.758, 8.185], [9.016, 5.047, 7.406], [2.831, 7.26, 6.351], [9.7, 2.459, 11.903], [1.876, 8.789, 11.297], [1.318, 0.357, 6.287], [1.547, 7.996, 7.077], [1.604, 2.99, 9.903], [3.155, 5.941, 12.265], [1.695, 4.095, 11.053], [7.268, 7.373, 5.992], [4.265, 6.544, 6.674], [5.181, 0.759, 12.426], [5.257, 3.793, 6.686], [1.049, 0.831, 7.824], [8.059, 7.131, 10.6], [5.643, 7.14, 6.032], [7.098, 10.354, 5.756], [8.276, 5.904, 11.627], [4.092, 8.127, 10.221], [0.276, 7.023, 7.36], [10.337, 1.113, 11.229], [5.765, 6.286, 12.535], [0.278, 3.037, 8.983], [8.124, 0.929, 5.095], [8.945, 9.158, 12.749], [5.473, 1.723, 18.798], [0.487, 1.889, 23.475], [0.488, 7.144, 23.473], [5.74, 3.042, 23.896], [8.828, 4.575, 16.273], [3.63, 0.712, 13.769], [9.241, 8.294, 23.898], [9.238, 9.729, 22.369], [0.859, 1.038, 16.443], [0.594, 2.115, 18.249], [2.232, 8.292, 23.899], [7.487, 7.146, 23.478], [7.487, 0.64, 21.888], [3.987, 0.64, 21.886], [2.238, 4.478, 22.376], [5.738, 8.293, 23.905], [9.238, 5.852, 23.846], [7.54, 6.576, 14.523], [2.761, 2.447, 13.26], [9.407, 10.046, 20.174], [7.288, 5.692, 19.752], [7.314, 5.818, 16.474], [2.101, 3.5, 18.533], [7.371, 9.9, 17.933], [7.491, 3.366, 22.082], [3.987, 5.891, 21.891], [0.49, 5.883, 21.893], [9.119, 5.039, 20.219], [0.489, 3.357, 22.084], [3.987, 7.142, 23.477], [5.734, 0.602, 23.843], [2.236, 9.727, 22.368], [4.393, 9.957, 17.971], [0.487, 8.607, 22.075], [2.24, 5.85, 23.848], [5.739, 4.482, 22.372], [6.737, 1.946, 16.593], [4.018, 0.409, 19.792], [0.409, 6.008, 15.338], [5.737, 9.73, 22.374], [9.241, 4.48, 22.375], [7.632, 0.282, 19.717], [5.619, 4.692, 20.325], [7.818, 6.889, 18.165], [3.91, 6.043, 19.812], [5.82, 9.89, 20.243], [2.235, 3.039, 23.904], [5.893, 7.554, 16.405], [3.988, 3.365, 22.087], [2.622, 1.822, 19.594], [2.321, 9.902, 20.269], [5.93, 8.556, 18.074], [3.52, 5.355, 17.894], [9.236, 0.599, 23.842], [3.988, 8.614, 22.088], [0.487, 0.633, 21.89], [0.531, 5.872, 12.424], [7.817, 4.058, 13.489], [7.486, 5.892, 21.894], [4.836, 4.007, 12.957], [7.714, 0.515, 15.379], [9.238, 3.041, 23.901], [5.736, 5.851, 23.846], [7.799, 1.583, 13.855], [7.488, 1.896, 23.471], [0.769, 0.523, 19.582], [7.487, 8.614, 22.087], [2.236, 0.597, 23.84], [3.986, 1.892, 23.472], [4.668, 1.132, 16.673], [2.437, 7.266, 19.747], [2.289, 4.59, 20.184], [3.18, 4.549, 15.015], [6.926, 4.425, 18.145], [7.381, 5.646, 13.074], [0.398, 6.553, 19.562], [9.606, 0.457, 15.828], [0.504, 6.854, 13.855], [7.792, 9.507, 13.863], [8.164, 2.074, 19.139], [0.729, 4.903, 17.826], [2.838, 0.65, 15.825], [5.581, 7.17, 19.485], [8.092, 2.627, 12.544], [5.611, 10.353, 15.39], [0.046, 4.511, 16.217], [4.128, 4.526, 16.495], [1.806, 10.456, 13.339], [0.78, 3.005, 15.793], [5.745, 8.304, 14.178], [6.865, 2.697, 18.176], [0.89, 10.112, 17.9], [4.651, 2.29, 14.886], [1.371, 1.566, 10.757], [5.698, 4.817, 15.905]]}, "structure_after_r2SCAN": {"cell_angstrom": [10.5, 10.5, 29.0], "elements": "O O O O O O Si O O O O Si O Si O O O O O O Si Si O O O Si O O Si Si O O Si O O O Si Si O O O Si O Si O Si O O O O O Si Si Si O O Si Si O Si O Si O Si O O O Si O O O Si O Hf Hf O O Hf O Hf Hf O O Hf O O Hf O O O O O Hf Hf Hf O O O O O O Hf O Hf O O O Hf O Hf O Hf Hf Hf O O Hf O O O O O O Hf O O O O O O O O Hf O O O Hf Hf O O Hf Hf O O O O Ge Pm O Ge O O O O O Ge O Ge Ge O O Pm Ge O O O O", "tags": "01110010100100101010101110010100001011001011010001100111001001001101110112221122112222222111111122212222122211122111112121111222112112212122211111111111111111111111111", "positions_angstrom": [[5.513, 0.102, 5.408], [9.667, 0.764, 9.78], [9.857, 8.074, 13.613], [6.584, 7.083, 9.959], [1.048, 9.253, 6.171], [4.401, 6.578, 8.296], [4.344, 3.551, 9.51], [0.268, 1.223, 5.367], [4.007, 9.102, 13.203], [9.171, 1.807, 7.353], [7.974, 6.078, 5.238], [3.861, 3.386, 14.056], [6.774, 4.021, 6.217], [9.333, 6.546, 7.98], [7.024, 2.369, 11.255], [2.059, 8.61, 8.485], [2.011, 7.802, 13.908], [5.366, 3.629, 8.298], [9.269, 6.819, 9.562], [2.837, 3.448, 8.858], [5.258, 7.608, 9.201], [8.251, 4.642, 6.017], [4.664, 4.845, 10.468], [8.255, 8.462, 11.487], [3.772, 2.949, 17.253], [6.03, 10.327, 8.422], [4.247, 4.987, 6.254], [6.249, 0.228, 9.965], [10.263, 1.562, 8.505], [2.483, 8.049, 9.971], [8.074, 7.434, 7.425], [4.642, 2.486, 5.999], [9.298, 1.867, 5.733], [9.106, 3.44, 5.295], [9.902, 10.378, 12.198], [2.879, 0.58, 5.907], [5.754, 1.362, 11.054], [1.762, 5.642, 11.422], [4.71, 0.629, 7.881], [7.489, 8.835, 5.312], [4.556, 2.224, 10.384], [4.408, 0.924, 6.291], [1.859, 6.546, 10.079], [2.41, 8.983, 12.879], [7.22, 0.104, 7.368], [4.586, 5.29, 12.014], [5.75, 8.758, 8.185], [9.016, 5.047, 7.406], [2.831, 7.26, 6.351], [9.729, 2.473, 11.9], [1.94, 8.787, 11.32], [1.318, 0.357, 6.287], [1.547, 7.996, 7.077], [1.603, 2.995, 9.901], [3.136, 5.931, 12.265], [1.668, 4.105, 11.048], [7.268, 7.373, 5.992], [4.265, 6.544, 6.674], [5.226, 0.766, 12.426], [5.257, 3.793, 6.686], [1.049, 0.831, 7.824], [8.07, 7.108, 10.611], [5.643, 7.14, 6.032], [7.098, 10.354, 5.756], [8.231, 5.86, 11.621], [4.105, 8.127, 10.216], [0.276, 7.023, 7.36], [10.356, 1.119, 11.232], [5.733, 6.33, 12.589], [0.276, 3.036, 8.983], [8.124, 0.929, 5.095], [9.008, 9.148, 12.772], [5.564, 1.803, 18.828], [0.73, 1.909, 23.53], [0.731, 7.164, 23.529], [5.983, 3.062, 23.952], [8.97, 4.652, 16.269], [3.713, 0.698, 13.793], [9.484, 8.314, 23.953], [9.482, 9.749, 22.425], [0.964, 1.034, 16.482], [0.758, 2.116, 18.312], [2.476, 8.312, 23.955], [7.73, 7.166, 23.534], [7.73, 0.66, 21.944], [4.23, 0.66, 21.942], [2.481, 4.498, 22.432], [5.981, 8.313, 23.961], [9.481, 5.872, 23.902], [7.562, 6.598, 14.51], [2.816, 2.435, 13.321], [9.636, 10.076, 20.232], [7.508, 5.697, 19.779], [7.422, 5.85, 16.489], [2.274, 3.481, 18.578], [7.568, 9.913, 17.989], [7.734, 3.386, 22.137], [4.231, 5.911, 21.947], [0.734, 5.903, 21.949], [9.341, 5.06, 20.264], [0.732, 3.377, 22.14], [4.23, 7.162, 23.533], [5.978, 0.622, 23.899], [2.48, 9.747, 22.424], [4.59, 9.972, 18.028], [0.731, 8.627, 22.13], [2.483, 5.87, 23.903], [5.982, 4.502, 22.428], [6.86, 1.938, 16.625], [4.241, 0.445, 19.845], [0.581, 5.995, 15.334], [5.98, 9.75, 22.43], [9.484, 4.5, 22.431], [7.863, 0.292, 19.766], [5.866, 4.699, 20.38], [7.95, 6.912, 18.178], [4.129, 6.057, 19.862], [6.048, 9.932, 20.295], [2.479, 3.059, 23.96], [6.028, 7.606, 16.429], [4.231, 3.385, 22.143], [2.813, 1.842, 19.65], [2.557, 9.926, 20.323], [6.128, 8.567, 18.123], [3.698, 5.338, 17.959], [9.48, 0.619, 23.897], [4.232, 8.634, 22.144], [0.73, 0.653, 21.946], [0.519, 5.932, 12.4], [7.768, 4.053, 13.504], [7.73, 5.912, 21.949], [4.859, 4.02, 12.952], [7.829, 0.515, 15.403], [9.481, 3.061, 23.957], [5.979, 5.871, 23.902], [7.969, 1.601, 13.902], [7.731, 1.916, 23.526], [0.993, 0.521, 19.628], [7.73, 8.634, 22.143], [2.479, 0.617, 23.896], [4.23, 1.912, 23.528], [4.776, 1.118, 16.69], [2.688, 7.283, 19.82], [2.443, 4.62, 20.22], [3.284, 4.564, 15.046], [7.106, 4.439, 18.164], [7.349, 5.643, 13.081], [0.705, 6.38, 19.656], [9.714, 0.419, 15.881], [0.57, 6.869, 13.86], [7.837, 9.513, 13.867], [8.279, 2.1, 19.179], [0.901, 4.896, 17.847], [2.948, 0.636, 15.87], [5.783, 7.193, 19.551], [8.129, 2.638, 12.56], [5.718, 10.35, 15.399], [0.185, 4.532, 16.241], [4.238, 4.532, 16.516], [1.912, 10.432, 13.352], [0.863, 2.995, 15.833], [5.87, 8.334, 14.24], [6.98, 2.709, 18.202], [1.065, 10.13, 17.939], [4.745, 2.292, 14.9], [1.388, 1.57, 10.757], [5.814, 4.828, 15.946]]}, "notes_on_the_results": {"known_limit": "Where our DFT code holds a lanthanide's 4f shell in the core, it uses pslibrary's PAW files with an added f projector. That projector was set by agreement with VASP, so a repeat in VASP isn't wholly independent. "}, "run_times": ["melt and quench of 2 cells with the learned potential PET-MAD, 64 runs (167 atoms): 2,065 to 4,726 s each on 4 vCPUs (AMD EPYC, Intel Xeon).", "r²SCAN relaxation in our DFT code, 127 runs (167 atoms): 105 to 1,175 s each on 16 vCPUs (AMD EPYC, Intel Xeon).", "HSE06 single point in our DFT code, 4 runs (167 atoms): 451 to 855 s each on 16 vCPUs (AMD EPYC)."]}